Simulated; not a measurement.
{"formula": "NdOBr", "space_group": "P4/nmm", "property": "electric field gradients and quadrupole couplings", "method": {"name": "r²SCAN", "program": "our DFT code", "known_error": "In our tests on 74 crystals, 83 quadrupole couplings of various elements lay typically 10% from the measured ones, and within 25% four times in five, though small ones can be far off."}, "notes": ["The gradients are for atoms at rest. Vzz is the tensor's principal value of largest size. A coupling is the size of eQVzz/h, for the isotope's tabulated quadrupole moment Q (Stone, IAEA, INDC(NDS)-0833, 2021).", "Any hyperfine field from the 4f moments of Nd is left out.", "The remaining notes are on the crystal's structure and ground state.", "Nd is calculated as trivalent, with its 4f electrons held in the core, so their moment and levels are left out. Its PAW file is pslibrary's, regenerated with an added f projector that was set by agreement with VASP.", "The gap in r²SCAN is usually too narrow, but the 4f levels that are left out, above all Pr's and Tb's, can really lie inside a wide gap, and make the real one narrower still."], "caution": "The crystal's structure or ground state is in some doubt; see the notes after the results.", "values": {"sites": {"Nd": {"Vzz_1e21_V_per_m2": null}, "O": {"Vzz_1e21_V_per_m2": 0.61, "asymmetry": 0.0, "isotope": "17O", "quadrupole_coupling_size_MHz": 0.376, "highest_NQR_line_MHz": 0.113}, "Br": {"Vzz_1e21_V_per_m2": -6.19, "asymmetry": 0.0, "Vzz_axis": "along c", "isotope": "79Br", "quadrupole_coupling_size_MHz": 46.2, "highest_NQR_line_MHz": 23.1}}}, "structure": {"origin_choice": 2, "cell": {"a": 4.013, "c": 8.189}, "sites": [["Nd", "2c", 0.25, 0.25, 0.1462], ["O", "2a", 0.75, 0.25, 0], ["Br", "2c", 0.25, 0.25, 0.6584]], "relaxed_in": "r²SCAN", "starting_structure": "a measured one from the Crystallography Open Database"}, "ground_state": {"method": "r²SCAN", "program": "our DFT code", "energy_above_hull_meV_per_atom": 0, "magnetic_order_without_4f_moments": "none"}, "notes_on_the_results": {"notes": ["In 10²¹ V/m², Vzz comes out as +11.6 (asymmetry 0.00) at Nd. That isn't given as a value, since the 4f electrons are frozen as a round shell, which leaves out their own gradient.", "By Löwdin's projections, Br's p orbital along the axis of Vzz holds 1.86 electrons, and the two across it 1.81 each on average. These counts move charge from anions to cations, so they compare only between sites with like neighbours, and to about 0.03 electron. In our tests an imbalance of under 0.2 electron followed the gradient poorly.", "The remaining notes are on the crystal's structure and ground state.", "Its volume ends 7% larger and its cell's c ends 7% longer than in the measured structure from which it began, which is beyond the usual error."]}, "run_times": {"this_property": ["Our DFT code, r²SCAN single point with electric field gradients (6 atoms, 294 k-points): 4 s on 4 vCPUs (AMD EPYC).", "Our DFT code, r²SCAN single point (6 atoms, 294 k-points): 5 s on 4 vCPUs (AMD EPYC).", "Together these used 36 vCPU-seconds."]}}